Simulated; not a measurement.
{"film": "densified amorphous SiO₂", "gas": "CO", "method": "Plane-wave PAW DFT in VASP 6.6.1, at Γ, in fixed periodic cells with one neutral molecule or atom of the gas. The learned potential PET-MAD-S 1.6, with D3, proposed the sites and paths, and chose the optimiser's steps. Any structure here was then relaxed on r²SCAN+rVV10's own forces, with a cutoff of 400 eV and VASP's standard PAW datasets for most non-metals. Those settings also gave the vibrations, and leave multiple bonds such as N₂'s about 1% too long. Energies are single points at those structures, with more accurate datasets and a cutoff of 600 eV, in r²SCAN+rVV10, rev-vdW-DF2, PBE0-D3(BJ) and r²SCAN. The last lacks long-range dispersion, and any of them may prefer another site or path than the first's. Spin is assumed to be absent. Energies have no zero-point or thermal term, unless they say so.", "cells": "The film is modelled by 5 periodic cells, with no surface, which were chosen from 12 for a low energy and a wide gap. Each was built from chosen groups, with no dangling bond, by Wooten, Winer and Weaire's bond switching on our own rough springs, at a chosen 2.7 g/cm³, so its chemistry is assumed, and a deposited film has more defects. The learned potential PET-MAD-S 1.6 then relaxed each, with or without a brief anneal, and kept whichever of 40 or more local disturbances lowered it, and r²SCAN+rVV10 relaxed it to zero stress. This case tried 5 of them, with their atoms relaxed again in VASP.", "check_against_measurements": "This case has no verdict of its own. r²SCAN+rVV10's medians, with zero-point energy, were compared with measurements by marks that were set beforehand. Plain, melt-quenched amorphous SiO₂ passes, against silica glass. For He, Ne, H₂, O₂, Ar and N₂ the barriers to diffusion are off by 0.11 eV (14%) on average, and the permeabilities, at 200 to 1,000 °C, by a factor of 5. With Kr too, the permeabilities' activation energies are off by 0.16 eV (19%). Ar's barriers are too high, and O₂'s and N₂'s too low. SiO₂ of ordinary density that was built by bond switching is too open: its permeabilities are about 30 times too high, and their activation energies just miss their mark of 25%. A looser set of four barriers to diffusion, whose real films may differ from these cells, is off by 44%, and misses its mark of 35%. He's in amorphous ZrSiO₄ is within 1%, and water's is too low by under 10% in SiO₂ and by about a quarter in porous SiCOH, but H₂'s in hydrogenated carbon is six times too high. Against membranes that probably have pores or defects, with no mark, the activation energies of He and H₂ in SiC:H are six to eight times too high, and in the most methylated SiCOH, He's is about 20% too high and CO₂'s a third of the measured one. So a deposited film may pass a gas far more easily than these cells do.", "known_errors": "These are of the barrier to permeation in r²SCAN+rVV10, with percentages of the values' mean size. A case's cells scatter by 0.42 eV (37%) on average, as a standard deviation, so a median of five is itself rough. In cells of 22 films, nearly all of light elements, eight k-points or single points in a second code (our DFT code) each moved it by under 0.01 eV (under 1%) on average. Relaxing at the final settings moved it by 0.02 eV (1%), mostly through one cell that fell by a fifth. In the learned potential, eight copies of the cell with one molecule lowered it by 0.04 eV (3%) on average, and by up to 0.12 eV, in the 20 that converged. A harder search from another seed gave the same value, to 0.03 eV, in 24 of 28 cells, a lower one in two, a higher one in one, and no path in one. ", "film_alone": {"atoms_in_a_cell": {"Si": 40, "O": 80}, "density_g_per_cm3": 2.55, "median_gap_at_Γ_eV": {"r²SCAN+rVV10": 6.13, "rev-vdW-DF2": 5.42, "PBE0-D3(BJ)": 8.2, "r²SCAN": 6.24}}, "definitions": "A cell's path is the lowest that was found on which the gas can go on without end, in any one direction, through the periodic film. A window is a narrow place between two voids, and a top is a maximum of the energy along a path. The barrier to permeation is the highest top's energy minus the free gas's, and is negative where the whole path lies below that. The barrier to diffusion is that top's energy minus the cell's lowest site's, for a gas that has come to equilibrium among the sites. The gas has to stay whole, with no new covalent bond, though it may bind to a metal's ion, and H₂O, NH₃, HF and H₂ to any cation. Nothing here includes pinholes, cracks, grain boundaries, pores wider than a cell or transport after a reaction, any of which can carry far more in a real film. The potential searched the windows, dropping any hop in which the gas reacts, and it alone shows that a path joins up. DFT converged those of its tops that could be the highest, and their rivals, and then relaxed to both sides of the highest. A ring is a loop of the film's bonds at that top. The gas is followed in straight lines from the top to the minima on both sides, and may cross the smallest ring well before or after the top, which counts only if that ring is still whole. A larger ring is also named if one was found around the gas at the top. A top's lowest vibration is taken for the one along the path, and is left out. The gas's vibrations are harmonic, with the film held. One whose force constant is negative or under 0.05 eV/Å² is listed as soft, and is raised to that wherever it's used. The film's strain energy is that of its atoms as they stand, with the gas taken away, minus the relaxed film's. Two of the film's atoms count as bonded up to 0.33 Å beyond their covalent radii's sum, but not a metal to a metal, Si or Ge, nor two cations that only share an edge. A bond is listed as broken or made only if their distance also changes by more than 0.5 Å.", "cells_with_a_value": 5, "median_barrier_to_permeation_eV": {"r²SCAN+rVV10": 1.84, "rev-vdW-DF2": 1.98, "PBE0-D3(BJ)": 1.94, "r²SCAN": 2.16}, "methods_with_dispersion_agree_on_that": {"on_the_sign": true, "spread_eV": 0.14, "as_a_percent_of_r²SCAN+rVV10's": 8}, "median_barrier_to_diffusion_eV": {"r²SCAN+rVV10": 1.93, "rev-vdW-DF2": 2.0, "PBE0-D3(BJ)": 1.97, "r²SCAN": 1.96}, "r²SCAN+rVV10's_medians_with_the_gas's_zero-point_energy_eV": {"permeation": 1.91, "diffusion": 1.96}, "rough_permeability": {"about": "By transition-state theory at each cell's highest top alone: (kT/h) × (q_top/q_gas) × exp(−E/kT) × L²/(3V) ÷ RT. E is the barrier to permeation with no zero-point energy, L the path's repeat and V the cell's volume. q_top is the partition function of the gas's vibrations there, less the lowest, and q_gas the free ideal gas's in a unit volume, both from the bottoms of their wells. Every method takes r²SCAN+rVV10's vibrations. For a dilute gas, the flux through a film is this times the difference in pressure, divided by the thickness. It leaves out other paths and tops, tunnelling, the film's own motion and any change in the film on heating. It's therefore uncertain by a power of ten at best, and by many where the barrier is high, the film is cold or the cells differ.", "median_log10_of_mol_per_m_s_Pa": {"25 °C": {"r²SCAN+rVV10": -48.0, "rev-vdW-DF2": -50.6, "PBE0-D3(BJ)": -49.6, "r²SCAN": -53.4}, "200 °C": {"r²SCAN+rVV10": -36.2, "rev-vdW-DF2": -37.8, "PBE0-D3(BJ)": -37.2, "r²SCAN": -39.6}, "400 °C": {"r²SCAN+rVV10": -30.1, "rev-vdW-DF2": -31.3, "PBE0-D3(BJ)": -30.8, "r²SCAN": -32.5}, "900 °C": {"r²SCAN+rVV10": -23.9, "rev-vdW-DF2": -24.5, "PBE0-D3(BJ)": -24.3, "r²SCAN": -25.2}}, "r²SCAN+rVV10's_in_each_cell": {"25 °C": [-56.2, -35.9, -49.3, -44.2, -48.0], "200 °C": [-41.3, -28.4, -37.0, -33.7, -36.2], "400 °C": [-33.7, -24.6, -30.7, -28.4, -30.1], "900 °C": [-26.0, -20.6, -24.3, -22.8, -23.9]}}, "by_cell": {"cell 1": {"search": "The potential tried 73 windows and relaxed 50 hops among 50 sites, in 30,212 force calls. The path repeats after 11.4 Å. DFT was run at 1 of its 5 tops, and at 1 of rival paths.", "highest_top": {"energy_above_the_free_gas_eV": {"r²SCAN+rVV10": 2.32, "rev-vdW-DF2": 2.42, "PBE0-D3(BJ)": 2.43, "r²SCAN": 2.64}, "r²SCAN+rVV10": {"it_is": "a converged saddle", "zero-point_energy_above_the_free_gas's_eV": 0.07, "gas's_wavenumbers_per_cm": [200, 290, 310, 360, 2160], "gas's_bonds_Å": [1.137], "nearest_contacts_Å": "O···O 2.35, C···O 2.38, O···O 2.47, O···O 2.53, O···O 2.70, O···Si 2.83", "gas's_Bader_charge": -0.04, "from_its_centre_to_the_untouched_film's_nearest_atom_Å": 1.92, "film's_largest_move_Å": "O 0.49", "film's_strain_energy_eV": 1.08, "film's_bonds_changed": "none", "gas's_atoms_from_its_centre_Å": "O 0.13 -0.29 0.37; C -0.17 0.38 -0.50", "film's_atoms_within_4_Å_of_that_centre": "O 2.17 -0.64 -0.74; O -2.06 -1.06 -0.55; O 0.12 1.95 1.43; O -1.80 0.12 1.96; O 0.11 -2.74 -0.76; Si -2.77 -0.55 0.83; Si 2.57 0.86 -1.15; Si -0.81 1.26 2.55; Si -1.43 -2.45 -1.10; O 2.38 1.91 0.07; O 1.71 1.35 -2.44; Si 1.41 2.81 0.97; Si 2.96 -1.77 0.07; Si 0.61 -3.51 0.58; O 2.07 -2.89 0.83; O -0.41 -3.19 1.79; O 0.52 -0.64 -3.69; Si 0.65 0.98 -3.61; O -3.77 0.60 0.34; O -0.79 1.67 -3.36; O 0.09 0.69 3.78; O -1.55 -2.49 -2.70"}}, "barrier_to_diffusion_eV": {"r²SCAN+rVV10": 2.1, "rev-vdW-DF2": 2.05, "PBE0-D3(BJ)": 2.15, "r²SCAN": 2.12}, "the_step_across_that_top_in_r²SCAN+rVV10": {"gas's_move_Å": 5.9, "film's_largest_move_Å": 0.3, "smallest_ring_found_that_the_gas_passes_through": "Si₇O₇", "top_above_the_minima_on_its_two_sides,_at_the_relaxations'_settings_eV": [1.49, 1.98]}}, "cell 2": {"search": "The potential tried 71 windows and relaxed 27 hops among 30 sites, in 19,304 force calls. The path repeats after 11.6 Å. DFT was run at 4 of its 6 tops, and at 0 of rival paths.", "highest_top": {"energy_above_the_free_gas_eV": {"r²SCAN+rVV10": 1.14, "rev-vdW-DF2": 1.33, "PBE0-D3(BJ)": 1.18, "r²SCAN": 1.43}, "r²SCAN+rVV10": {"it_is": "a converged saddle", "zero-point_energy_above_the_free_gas's_eV": 0.06, "gas's_wavenumbers_per_cm": [150, 210, 280, 400, 2130], "gas's_bonds_Å": [1.141], "nearest_contacts_Å": "C···O 2.32, O···O 2.48, O···O 2.57, C···O 2.66, O···O 2.75, O···Si 2.80", "gas's_Bader_charge": -0.04, "from_its_centre_to_the_untouched_film's_nearest_atom_Å": 2.03, "film's_largest_move_Å": "O 0.47", "film's_strain_energy_eV": 0.48, "film's_bonds_changed": "none", "gas's_atoms_from_its_centre_Å": "O 0.31 -0.37 -0.07; C -0.42 0.49 0.10", "film's_atoms_within_4_Å_of_that_centre": "O -2.28 -0.58 -0.77; O 0.75 -0.13 2.45; O 0.89 -0.61 -2.48; Si 1.64 1.12 1.89; O 2.70 0.76 0.71; O 0.69 2.40 1.58; Si -1.86 -2.13 -0.96; O -1.29 -2.82 0.41; O -1.64 1.60 -2.27; O -0.85 -2.43 -2.17; O -0.51 3.29 -0.57; Si -2.78 0.51 -1.87; O -1.89 -1.00 2.75; O 2.18 1.66 -2.14; Si -0.51 -0.42 3.42; Si 2.26 0.16 -2.74; Si 0.45 -2.05 -3.03; Si -0.17 3.63 0.98; Si -1.49 3.17 -1.84"}}, "barrier_to_diffusion_eV": {"r²SCAN+rVV10": 1.48, "rev-vdW-DF2": 1.59, "PBE0-D3(BJ)": 1.48, "r²SCAN": 1.49}, "the_step_across_that_top_in_r²SCAN+rVV10": {"gas's_move_Å": 4.1, "film's_largest_move_Å": 0.5, "smallest_ring_found_that_the_gas_passes_through": "Si₉O₉", "top_above_the_minima_on_its_two_sides,_at_the_relaxations'_settings_eV": [1.47, 0.11]}}, "cell 3": {"search": "The potential tried 74 windows and relaxed 56 hops among 38 sites, in 43,027 force calls. The path repeats after 11.6 Å. DFT was run at 2 of its 4 tops, and at 2 of rival paths.", "highest_top": {"energy_above_the_free_gas_eV": {"r²SCAN+rVV10": 1.91, "rev-vdW-DF2": 1.98, "PBE0-D3(BJ)": 2.04, "r²SCAN": 2.23}, "r²SCAN+rVV10": {"it_is": "a converged saddle", "zero-point_energy_above_the_free_gas's_eV": 0.07, "gas's_wavenumbers_per_cm": [250, 270, 290, 420, 2150], "gas's_bonds_Å": [1.138], "nearest_contacts_Å": "C···O 2.38, C···O 2.43, C···O 2.52, O···O 2.53, O···O 2.54, C···O 2.55", "gas's_Bader_charge": -0.06, "from_its_centre_to_the_untouched_film's_nearest_atom_Å": 2.12, "film's_largest_move_Å": "O 0.39", "film's_strain_energy_eV": 0.68, "film's_bonds_changed": "none", "gas's_atoms_from_its_centre_Å": "O -0.46 0.09 -0.13; C 0.62 -0.12 0.17", "film's_atoms_within_4_Å_of_that_centre": "O 0.16 -2.45 0.29; O 1.15 -1.06 -2.01; O 0.00 -1.04 2.46; O 0.33 2.58 -0.62; O -0.39 1.98 1.84; O -0.82 0.91 -2.50; Si 0.78 -2.43 -1.20; Si 0.83 2.54 0.94; O -2.64 0.78 0.97; O 2.17 1.64 1.08; O -2.51 -1.77 0.36; Si 0.30 -2.55 1.91; Si -0.26 2.40 -2.12; Si -1.98 1.80 2.03; Si -3.36 -0.65 1.18; O 2.19 -3.17 -0.97"}}, "barrier_to_diffusion_eV": {"r²SCAN+rVV10": 1.93, "rev-vdW-DF2": 1.91, "PBE0-D3(BJ)": 1.98, "r²SCAN": 1.96}, "the_step_across_that_top_in_r²SCAN+rVV10": {"gas's_move_Å": 3.5, "film's_largest_move_Å": 0.5, "smallest_ring_found_that_the_gas_passes_through": "Si₉O₉", "top_above_the_minima_on_its_two_sides,_at_the_relaxations'_settings_eV": [0.18, 1.06]}}, "cell 4": {"search": "The potential tried 71 windows and relaxed 30 hops among 44 sites, in 25,836 force calls. The path repeats after 11.7 Å. DFT was run at 1 of its 8 tops, and at 4 of rival paths.", "highest_top": {"energy_above_the_free_gas_eV": {"r²SCAN+rVV10": 1.62, "rev-vdW-DF2": 1.93, "PBE0-D3(BJ)": 1.67, "r²SCAN": 1.91}, "r²SCAN+rVV10": {"it_is": "a converged saddle", "zero-point_energy_above_the_free_gas's_eV": 0.06, "gas's_wavenumbers_per_cm": [200, 230, 330, 340, 2120], "gas's_bonds_Å": [1.143], "nearest_contacts_Å": "C···O 2.42, C···O 2.53, O···O 2.59, C···O 2.60, O···Si 2.68, O···O 2.69", "gas's_Bader_charge": -0.05, "from_its_centre_to_the_untouched_film's_nearest_atom_Å": 1.67, "film's_largest_move_Å": "O 1.00", "film's_strain_energy_eV": 0.75, "part_of_that_which_stays_once_the_film_is_relaxed_without_the_gas_eV": 0.08, "film's_bonds_changed": "none", "gas's_atoms_from_its_centre_Å": "O -0.47 -0.07 0.11; C 0.63 0.09 -0.14", "film's_atoms_within_4_Å_of_that_centre": "O 0.47 -2.29 -0.56; O 0.57 1.55 1.93; Si -0.41 2.47 0.97; O 0.33 2.66 -0.47; O 0.89 -1.51 2.12; Si 0.37 -2.63 1.02; O -1.93 2.00 0.67; O -1.89 1.17 -1.82; O -1.02 -1.19 -2.44; Si 0.29 -2.05 -2.15; Si -2.85 1.50 -0.57; O 2.00 1.45 -2.32; Si -1.84 0.06 -2.99; O -1.16 -3.02 1.39; Si 1.47 2.81 -1.62; O 1.62 -1.46 -2.82; Si 2.12 1.81 2.37; O 3.19 0.77 1.71; O -3.72 0.23 -0.08"}}, "barrier_to_diffusion_eV": {"r²SCAN+rVV10": 1.83, "rev-vdW-DF2": 2.03, "PBE0-D3(BJ)": 1.84, "r²SCAN": 1.84}, "the_step_across_that_top_in_r²SCAN+rVV10": {"gas's_move_Å": 8.3, "film's_largest_move_Å": 0.3, "smallest_ring_found_that_the_gas_passes_through": "Si₈O₈", "top_above_the_minima_on_its_two_sides,_at_the_relaxations'_settings_eV": [1.38, 1.77]}}, "cell 5": {"search": "The potential tried 73 windows and relaxed 86 hops among 58 sites, in 49,617 force calls. The path repeats after 11.8 Å. DFT was run at 5 of its 12 tops, and at 1 of rival paths.", "highest_top": {"energy_above_the_free_gas_eV": {"r²SCAN+rVV10": 1.84, "rev-vdW-DF2": 1.99, "PBE0-D3(BJ)": 1.94, "r²SCAN": 2.16}, "r²SCAN+rVV10": {"it_is": "a converged saddle", "zero-point_energy_above_the_free_gas's_eV": 0.07, "gas's_wavenumbers_per_cm": [230, 250, 320, 350, 2120], "gas's_bonds_Å": [1.142], "nearest_contacts_Å": "C···O 2.41, O···O 2.46, O···O 2.57, O···Si 2.58, O···O 2.58, C···O 2.63", "gas's_Bader_charge": -0.04, "from_its_centre_to_the_untouched_film's_nearest_atom_Å": 2.03, "film's_largest_move_Å": "O 0.63", "film's_strain_energy_eV": 0.88, "film's_bonds_changed": "none", "gas's_atoms_from_its_centre_Å": "O 0.06 -0.48 -0.08; C -0.08 0.64 0.10", "film's_atoms_within_4_Å_of_that_centre": "O -2.32 -0.48 0.54; O -1.70 0.72 -1.67; O 1.30 0.66 -2.13; O 2.55 -0.19 0.46; O 0.77 -0.78 2.38; Si 2.36 -0.21 -1.21; Si -2.72 -0.30 -0.98; Si 2.15 -1.28 1.64; O 1.94 -1.74 -1.58; Si -2.53 -0.12 2.07; O -1.82 1.29 2.42; O 0.50 2.57 2.04; O 2.06 -2.67 0.81; O -2.59 -1.75 -1.69; O -1.81 -1.36 2.83; Si 0.45 0.95 -3.50; Si -1.87 2.21 -2.30; Si -0.29 -1.55 3.35; Si -1.09 2.73 2.37; Si 2.05 -3.14 -0.74; O -1.46 -3.70 -0.18; O -0.57 2.22 -3.26"}}, "barrier_to_diffusion_eV": {"r²SCAN+rVV10": 1.94, "rev-vdW-DF2": 2.0, "PBE0-D3(BJ)": 1.97, "r²SCAN": 1.96}, "the_step_across_that_top_in_r²SCAN+rVV10": {"gas's_move_Å": 4.0, "film's_largest_move_Å": 0.7, "smallest_ring_found_that_the_gas_passes_through": "Si₇O₇", "top_above_the_minima_on_its_two_sides,_at_the_relaxations'_settings_eV": [0.07, 1.73]}}}, "run_times": ["r²SCAN+rVV10 relaxation and vibrations of the free gas, in VASP (2 atoms): 667 s on 16 vCPUs (AMD EPYC).", "single points in r²SCAN+rVV10, then rev-vdW-DF2, then r²SCAN, then PBE0-D3(BJ), in VASP, 16 runs (2 to 122 atoms): 187 to 2,502 s each on 16 vCPUs (AMD EPYC, Intel Xeon).", "r²SCAN+rVV10 relaxation of the film alone, in VASP, 10 runs (120 atoms): 204 to 4,210 s each on 16 vCPUs (AMD EPYC, Intel Xeon).", "the search for sites and paths with the learned potential PET-MAD-S 1.6, 5 runs (122 atoms): 3,360 to 8,821 s each on 16 vCPUs (AMD EPYC).", "r²SCAN+rVV10 relaxation of the gas at a site, in VASP, 13 runs (122 atoms): 163 to 417 s each on 16 vCPUs (AMD EPYC, Intel Xeon).", "r²SCAN+rVV10 search for the saddle at a top, in VASP, 21 runs (122 atoms): 402 to 995 s each on 16 vCPUs (AMD EPYC, Intel Xeon).", "r²SCAN+rVV10 relaxations from both sides of the highest top, in VASP, 5 runs (122 atoms): 1,314 to 3,339 s each on 16 vCPUs (AMD EPYC, Intel Xeon).", "single points in r²SCAN+rVV10, in VASP, 10 runs (120 atoms): 239 to 328 s each on 16 vCPUs (AMD EPYC, Intel Xeon).", "r²SCAN+rVV10 vibrations of the gas in the held film, in VASP, 10 runs (122 atoms): 679 to 1,074 s each on 16 vCPUs (AMD EPYC, Intel Xeon)."]}